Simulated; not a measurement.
{"formula": "Ba5Mn5O14", "space_group": "Ama2", "property": "orbital make-up of the electronic states", "method": {"name": "r²SCAN+U (U = 1.7 eV on Mn), with Löwdin's projections of the states", "program": "our DFT code", "known_error": "In our tests on eleven compounds of Cr to Ni, VASP's U, which acts on other orbitals than our DFT code's, gave the d states 1 to 9 points more of the valence edge, in one made the lowest empty state another band's, and moved the d states' centre up by up to 0.4 eV and the anion's p down by up to 0.6 in the five where those were compared, while another choice of orbitals often changes a share by 10 to 60% of itself."}, "notes": ["Our DFT code projects the states on free atoms' orbitals, made orthogonal by Löwdin's method, and our own script averages over energy, so counts and shares are approximate.", "A shell's centre is the mean energy of the middle 80% of its filled states, over all its element's atoms, and its marks are the means around their 10% and 90% points. Its count includes its share of the bonds, so a formally empty shell has one too.", "What a shell has below the lowest energy that is counted, as in the 2s bands of N, O and F, is left out, so its count can be short.", "Energies are from the valence-band top, and states are counted down to −12 eV, or −17 for Ba 5p. A shell may have gaps between its marks, so its centre is a mean and needn't be a level. Weight in a distant band can pull a mark far out, and the centre too.", "The U lowers the filled states of the shell that it acts on and raises the empty ones, so these figures depend on its size.", "The shares of the highest filled and the lowest empty state are means over any states that are degenerate with them. Those within 0.3 eV can differ, since a flatter band nearby can outweigh that state.", "The rest of the states lies in shells that aren't named, such as most elements' outer s, or in no orbital, as between the atoms. Most metals' empty p shells aren't projected on, so their neighbours' counts and shares take in part of that weight.", "The empty d shell of Ba is projected on for the shares, and not for the counts.", "The d shell of Ba is wide enough to take in part of the neighbours' states, so its weight in the filled states can be too high.", "These states are calculated without spin–orbit coupling, which would split Ba 5p.", "The remaining notes are on the crystal's structure and ground state.", "In our tests on oxides, the gap in r²SCAN with a U missed measured ones by 0.5 eV on average, and was about as often too wide as too narrow.", "r²SCAN+U can choose the wrong magnetic order, or give one to a crystal that really has none."], "caution": "The crystal's structure or ground state is in some doubt; see the notes after the results.", "structure": {"cell": {"a": 23.486, "b": 9.828, "c": 5.724}, "sites": [["Ba", "4b", 0.25, 0.005, 0], ["Ba", "8c", 0.0461, 0.1674, 0.496], ["Ba", "8c", 0.1406, 0.3383, 0.0056], ["Mn", "4a", 0, 0, 0.99], ["Mn", "8c", 0.1066, 0.502, 0.4994], ["Mn", "8c", 0.1926, 0.1691, 0.4951], ["O", "4b", 0.25, 0.0331, 0.5225], ["O", "4b", 0.25, 0.2518, 0.307], ["O", "8c", 0.0519, 0.4258, 0.2702], ["O", "8c", 0.0516, 0.4267, 0.7128], ["O", "8c", 0.0516, 0.1481, 0.9932], ["O", "8c", 0.1477, 0.0826, 0.2387], ["O", "8c", 0.1513, 0.3389, 0.5092], ["O", "8c", 0.1518, 0.0913, 0.7598]], "relaxed_in": "r²SCAN+U (U = 1.7 eV on Mn)", "starting_structure": "a calculated one from the Materials Project"}, "values": {"filled_shells": {"Ba 5p": {"electrons_per_atom": 5.9, "centre_eV": -10.96, "lower_mark_eV": -11.3, "upper_mark_eV": -9.8}, "Mn 3d": {"electrons_per_atom": 4.9, "centre_eV": -3.72, "lower_mark_eV": -5.4, "upper_mark_eV": -0.9}, "O 2p": {"electrons_per_atom": 5.1, "centre_eV": -2.53, "lower_mark_eV": -4.9, "upper_mark_eV": -0.7}}, "shares_within_0.3_eV_of_the_valence_band_top_percent": {"O 2p": 59, "Mn 3d": 33, "Ba 5d": 2, "the rest": 6}, "shares_within_0.3_eV_of_the_conduction_band_bottom_percent": {"Mn 3d": 55, "O 2p": 35, "Ba 5d": 3, "the rest": 7}, "shares_of_the_highest_filled_state_percent": {"O 2p": 64, "Mn 3d": 30, "Ba 5d": 2, "the rest": 4}, "shares_of_the_lowest_empty_state_percent": {"Mn 3d": 56, "O 2p": 34, "Ba 5d": 3, "the rest": 7}}, "ground_state": {"method": "r²SCAN+U", "program": "our DFT code", "energy_above_hull_meV_per_atom": 0, "magnetic_order": "antiferromagnetic"}, "notes_on_the_results": {"notes": ["The highest energy at which Ba 5p holds most of the states is −10.56 eV, and the next band begins 4.40 eV above that.", "The remaining notes are on the crystal's structure and ground state.", "The electrons with a U may settle in several states, and this is the lowest that a search found in this cell."]}, "run_times": {"this_property": ["Our DFT code, r²SCAN+U single point with density of states (96 atoms, 45 k-points, 180-point k-mesh for the density of states, spin-polarised): 91 min on 16 vCPUs (Intel Xeon).", "Our DFT code, r²SCAN+U single point with density of states (96 atoms, 45 k-points, 180-point k-mesh for the density of states, spin-polarised): 74 min on 32 vCPUs (Intel Xeon).", "Together these used 63 vCPU-hours.", "Of these, the runs added for the analysis of the shells (methods run: r²SCAN+U) used 24 vCPU-hours.", "Of these, the runs added for the analysis of the band edges (methods run: r²SCAN+U) used 39 vCPU-hours.", "A calculation may also rest on runs that weren't added for it."]}}